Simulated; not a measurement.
{"formula": "Ca3Ag2Sn4", "space_group": "C2/m", "property": "Bader charges", "method": {"name": "r²SCAN, with Bader's analysis of the density", "program": "our DFT code", "known_error": "In our tests on over 100 crystals, our DFT code's and VASP's mean charges of an element differed by 0.01 e in the median, and by about 0.3 e at most, in perchlorates, where our DFT code's match a calculation with all the electrons."}, "notes": ["Sites are numbered by element in the order of the structure's list, and are given only where an element's atoms differ by 0.05 e or more.", "A Bader charge is not an oxidation state: in a salt it's usually smaller, and in an alloy it also counts how the atoms share the space.", "Our own script averages the atoms' charges, and gives any maximum of the density on a bond between two like atoms of a non-metal or metalloid to those atoms.", "Electrons between the atoms, as in an electride, count as an atom's unless the density has a maximum there.", "The values leave out spin–orbit coupling."], "values": {"mean_charges_e": {"Ca": 1.39, "Ag": -0.52, "Sn": -0.78}, "charges_of_unlike_sites_e": {"Sn1": -0.67, "Sn2": -0.89}, "mean_basin_volumes_Å3": {"Ca": 15.5, "Ag": 23.7, "Sn": 36.1}}, "structure": {"cell": {"a": 11.88, "b": 4.617, "c": 8.961, "beta": 104.17}, "sites": [["Ca", "2a", 0, 0, 0], ["Ca", "4i", 0.3762, 0, 0.304], ["Ag", "4i", 0.2951, 0, 0.6134], ["Sn", "4i", 0.0749, 0, 0.3921], ["Sn", "4i", 0.2951, 0, 0.9285]], "relaxed_in": "r²SCAN", "starting_structure": "a calculated one from the Alexandria database"}, "ground_state": {"method": "r²SCAN", "program": "our DFT code", "energy_above_hull_meV_per_atom": 33, "magnetic_order": "none"}, "run_times": {"this_property": ["Our DFT code, r²SCAN single point with Bader charges (9 atoms, 450 k-points): 17 s on 16 vCPUs (AMD EPYC)."]}}